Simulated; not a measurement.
{"formula": "ZnSeO3", "space_group": "Pbca", "property": "relaxed structure and ground state", "method": {"name": "SCAN", "program": "VASP 6.6.1", "in_general": "The crystal is relaxed with density functional theory in VASP, a plane-wave PAW code, using SCAN, a meta-GGA functional, with spin. DFT starts from a learned potential's guess (PET-MAD or PET-OMat) where that lies near the starting structure, and from the starting structure too where the guess goes far. A few collinear magnetic orders are tried wherever a moment survives, and the relaxation keeps the starting symmetry unless such an order lowers it. All this is at 0 K, for perfectly ordered crystals, without zero-point energy, spin–orbit coupling, a Hubbard U or long-range dispersion forces. VASP gives the energies, forces and stresses, and our own optimiser moves the atoms and the cell, with the stress corrected for the finite cutoff."}, "values": {"volume_Å3_per_atom": 13.36, "density_g_per_cm3": 4.78, "formation_energy_eV_per_atom": -1.213, "band_gap_eV": 4.61, "least_direct_gap_eV": 4.61, "magnetic_order": "none"}, "structure": {"cell": {"a": 6.204, "b": 11.966, "c": 7.199}, "sites": [["Zn", "8c", 0.1364, 0.095, 0.1082], ["Se", "8c", 0.1102, 0.1433, 0.5451], ["O", "8c", 0.0186, 0.5928, 0.1529], ["O", "8c", 0.1571, 0.5659, 0.5307], ["O", "8c", 0.201, 0.2324, 0.9645]], "relaxed_in": "SCAN", "starting_structure": "a measured one from the Crystallography Open Database", "before_relaxation": {"space_group": "Pbca", "cell": {"a": 6.225, "b": 11.976, "c": 7.188}, "sites": [["Zn", "8c", 0.1352, 0.0957, 0.1074], ["Se", "8c", 0.1118, 0.1425, 0.5445], ["O", "8c", 0.0154, 0.5932, 0.1518], ["O", "8c", 0.1602, 0.5655, 0.5311], ["O", "8c", 0.202, 0.234, 0.9657]]}}, "measured": ["Measured at an unlisted temperature: a = 6.225 Å, b = 11.976 Å and c = 7.188 Å (Bensch and Günter, Zeitschrift für Kristallographie 174, 291, 1986; COD 9017370). The relaxed volume is 0.3% smaller. In the measured cell, the relaxed fractional coordinates put every atom within 0.03 Å of its measured place."], "notes_on_the_results": {"notes": ["Relaxed ZnSeO₃: space group Pbca, 40 atoms in the primitive cell, 13.36 Å³ per atom, 4.78 g/cm³", "Neighbours: Zn has 5 O at 1.97 to 2.16 Å. Se has 3 O (1 at 1.69, 1 at 1.72 and 1 at 1.74 Å) [SeO₃ trigonal pyramid]. O1 has 1 Se at 1.74 Å and 2 Zn at 1.97 and 2.16 Å. O2 has 1 Se at 1.72 Å and 2 Zn at 2.01 and 2.11 Å. O3 has 1 Se at 1.69 Å and 1 Zn at 1.98 Å (Se–O–Zn 119°). The shortest Zn–Zn distance is 3.23 Å.", "Formation energy: −1.213 eV per atom, from hcp Zn (space group P6_3/mmc), trigonal Se (space group P3_121) and O₂ molecules.", "Magnetism: no moments survive from a start with parallel spins.", "Band gap (SCAN): 4.61 eV, direct, at a point near k = (0.25, 0, 0.33). Here k is in the reciprocal axes of the conventional cell."]}, "run_times": {"this_calculation": ["The learned potential PET-MAD, first guess at the structure, which DFT may not use (40 atoms): 11 s on 4 vCPUs (Intel Xeon).", "VASP, SCAN single point, 2 runs (40 atoms): 6.4 min (12 k-points, spin-polarised, light settings) and 15 min (48 k-points) on 16 vCPUs.", "The learned potential PET-OMat, finite-difference Hessian to precondition DFT's relaxation (40 atoms): 17 s on 4 vCPUs (Intel Xeon).", "VASP, SCAN relaxation (40 atoms, 12 k-points, 3 steps): 12 min on 16 vCPUs (Intel Xeon).", "VASP, SCAN single point with band energies (40 atoms, 18 k-points, bands at 89 k-points): 61 min on 16 vCPUs (AMD EPYC).", "Together these used 25 vCPU-hours."]}}